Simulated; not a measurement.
{"subject": "GaAs with Si on 1.56% of the Ga sites (3.4×10²⁰ cm⁻³)", "series": ["Dopants on 1.56% of the Ga sites of GaAs (3.4×10²⁰ cm⁻³)", "Si on Ga in GaAs"], "host": {"name": "GaAs", "space_group": "F-43m", "conventional_vectors_ang": {"a": [5.668, 0.0, 0.0], "b": [0.0, 5.668, 0.0], "c": [0.0, 0.0, 5.668]}, "about": "Its lattice was relaxed beforehand in our DFT code, with r²SCAN.", "conduction_edge_at": "Γ", "valence_edge_at": "Γ"}, "cell": {"about": "One neutral dopant in a periodic cell with the undoped lattice, so the dopants form an ordered array, all of them substitutional, with no pairs, clusters or compensating defects. It doesn't show whether so much can be dissolved, or how much of it would be active in a real sample. In particular, one neutral dopant can't form a negative DX centre by taking another's electron.", "formula": "Ga63As64Si", "nearest_dopants_apart_ang": 16.0, "vectors_ang": [[0.0, 11.336, 11.336], [11.336, 0.0, 11.336], [11.336, 11.336, 0.0]]}, "structure": {"method": "r²SCAN in VASP 6.6.1 (our patched build), on a k-mesh of 3×3×3, through Γ, with our own optimiser. PBEsol first relaxed 6 starts with no symmetry in a cell of 64 atoms: the dopant on its site, with its neighbours moved out or in, with a bond broken in either of two ways, and shaken. r²SCAN then relaxed the lowest few there, each with the symmetry that it nearly had, and the best once more with no symmetry and a bond stretched. The lowest, and up to three others that might be lower at this concentration, were then relaxed in this cell. A form with less symmetry is taken only if it's lower by about 0.03 eV. In r²SCAN, a dopant whose valence differs from the replaced atom's began with a moment, and unless one is given lost it, or was lower without it. A hybrid's own relaxation, which wasn't run, might trap a carrier that this leaves free.", "site": "Ga site, beside 4 As", "point_group": "-43m", "keeps_the_site's_symmetry": true, "dopant's_move_ang": 0.0, "bonds_ang": ["As 2.400", "As 2.400", "As 2.400", "As 2.400"], "the_replaced_atom's_bonds_ang": ["As 2.454", "As 2.454", "As 2.454", "As 2.454"], "atoms_near_the_dopant_ang": ["Si 0.000 0.000 0.000", "As 1.386 -1.386 -1.386", "As -1.386 -1.386 1.386", "As 1.386 1.386 1.386", "As -1.386 1.386 -1.386", "Ga 2.835 2.835 -0.026", "Ga -2.835 -2.835 -0.026", "Ga 2.835 -0.026 2.835", "Ga 0.026 -2.835 2.835", "Ga -2.835 -0.026 -2.835", "Ga 0.026 2.835 -2.835", "Ga -0.026 2.835 2.835", "Ga -2.835 0.026 2.835", "Ga -2.835 2.835 0.026", "Ga -0.026 -2.835 -2.835", "Ga 2.835 0.026 -2.835", "Ga 2.835 -2.835 0.026"]}, "lattice_strain": {"no_result": "It's left out, as this cell's k-mesh is too coarse. "}, "bands": {"method": "Each method is a self-consistent run in VASP 6.6.1 (our patched build) on the structure above, with a Gaussian smearing of 0.08 eV and no spin–orbit coupling. Our own script unfolds its orbitals by projecting them on the host's Bloch states. A doped cell's band edge is where most of the weight of the host's edge state has gone, so the dopant's own states may lie in the gap beyond it. Where the dopant splits degenerate states, an edge or valley is the mean of those that fold onto one k-point of the cell. Changes are from the same cell with no dopant, and an edge's own shift is against the mean potential at the cores of the host's atoms beyond the dopant's neighbours. A share on an atom is that of the weight within all the atoms' spheres. Carriers count as free where over half of their orbital (or 35%, if that gives a whole number of them) lies on the host's few states nearest the edge, or nearly all on its nearest dozen, and the edge itself holds some. Two filled orbitals that share one such state evenly count as one. The plane waves reach 430 eV, with the PAW files As_GW, Ga_d_GW and Si_GW. The undoped host's Fermi surface for that many carriers comes from fine k-meshes of its primitive cell, in the same method, at 0 K, and gives the rigid bands' values. The unfolded band's shift and slope at 4 pairs of k-points then give the values with the dopant, and those with the same carriers in a uniform background in its place. Those points lie away from the array's Bragg planes, on HSE06's surface for the nearest of 0.5, 1, 2 or 3 carriers in the cell. An ordered array also slows an orbital just by mixing in the host's states that it folds nearby, as a random alloy wouldn't. So the slope is divided by that which the same mixture of up to 14 of the nearest would have in the rigid bands. The Fermi level and the edges keep the array's repulsion between those states, except among nearly level ones, whose mean is taken. The optical mass is ne²/ε₀ωp², with ωp unscreened, so a measured plasma edge lies lower by about √ε∞. It has no enhancement by phonons. None of these functionals has the carriers' dynamical screening, which narrows a real doped crystal's gap, and only the hybrid has part of their exchange. The absorption edge is the lowest vertical transition that the carriers don't block, whether or not it's allowed, with no excitons or band tails. The band that holds no carriers is taken to shift as its edge does. The array folds host states near the conduction edge onto each other, and the dopant's self-consistent potential mixes them. The scattering potential is the root-mean-square matrix element between those that first become nearly level, about 0.43 eV from the edge and 0.96 Å⁻¹ apart, times the cell's volume. Where a second band is nearly level at the same wavevector, the mean includes the element with it too, which may be zero by symmetry. In the Born approximation the rate of scattering between them goes as its square. It isn't a mobility, and says nothing of scattering between other states. It's left out where the dopant mixes them strongly with further levels.", "known_error": "The masses missed our check against measured plasma energies: for 10 pairs of host and dopant, HSE06's median error was 32%, and the meta-GGAs' 19 to 34%. In HSE06, Mo in In₂O₃ got no mass, and counts as a miss. P in Ge was within 1%, Sn in In₂O₃ about 10% too light, C in GaAs 45% too heavy, and Nb in SrTiO₃ 65% too light. Two labs' masses for Al in ZnO themselves differ by a factor of 1.8. The rise of the absorption edge, or of the Fermi level over the valence edge, missed our check: for 10 donors in oxides and GaN, HSE06's was always above the measured one, by a median of 0.24 eV, or 82%, and the meta-GGAs' by 0.23 to 0.29 eV. It had the right order in 39 of the 41 pairs of one lab's samples that differ by over 0.05 eV. The gap's narrowing by carriers missed our check: for Si in β-Ga₂O₃ and Zn in GaAs, HSE06 gave only about 12% of that inferred from measurements, and the meta-GGAs about 5%. In our tests on F in ZnO and Al in Si, a cutoff of 620 eV with finer grids moved the meta-GGAs' change of gap, Fermi level and mass by at most 1%. For Al in 54 atoms of Si, a finer k-mesh moved HSE06's by 3%, 1% and under 1%. The array's shape matters. For 147 dopants in two shapes of cell, scaled to one concentration, r²SCAN's change of gap differed by a median of 0.012 eV (28% of it), and for one in ten by over 0.04 eV, or more than its own size. Between two shapes of cell, for 120 donors and acceptors in r²SCAN, the dopant's effect on the Fermi level differed by a median of 0.006 eV (2% of its depth), and for one in ten by over 0.04 eV (9%). Its effect on the mass differed by under 4% of the mass for nine in ten. ", "r²SCAN, a meta-GGA": {"k_mesh": "3×3×3, through Γ", "spin": "It was run without spin.", "outcome": "Each dopant gives 1 free electron to the host's conduction band, or 3.4×10²⁰ cm⁻³.", "gap_change_eV": -0.034, "conduction_edge": {"shift_eV": -0.062, "weight_kept_percent": 94, "on_the_dopant_percent": 2.2}, "valence_edge": {"shift_eV": -0.028, "weight_kept_percent": 99, "on_the_dopant_percent": 0.1}, "next_valleys": [{"band": "conduction", "at": "L", "from_the_edge_when_undoped_eV": 0.41, "change_eV": -0.002}], "free_electrons": {"with_the_dopant": {"fermi_level_above_the_conduction_edge_eV": 0.633, "fermi_level_above_the_valence_edge_eV": 1.525, "absorption_edge's_rise_eV": 0.626, "optical_mass_in_electron_masses": 0.179, "unscreened_plasma_energy_eV": 1.62}, "undoped_in_a_uniform_background": {"gap_change_eV": -0.002, "fermi_level_above_the_conduction_edge_eV": 0.623, "absorption_edge's_rise_eV": 0.647, "optical_mass_in_electron_masses": 0.175, "unscreened_plasma_energy_eV": 1.65}, "undoped_with_rigid_bands": {"fermi_level_above_the_conduction_edge_eV": 0.624, "absorption_edge's_rise_eV": 0.651, "optical_mass_in_electron_masses": 0.175, "unscreened_plasma_energy_eV": 1.64, "states_at_the_fermi_level_per_eV_cm3": 2.4e+21}, "rigid_bands'_change_with_spin_orbit_coupling": {"fermi_level's_depth_eV": -0.001, "optical_mass_percent": 1}}, "band_at_the_fermi_surface": {"slope_over_the_undoped_band's": 0.97, "at_each_pair_of_k_points": [0.97, 0.98, 0.98, 0.97], "with_only_the_seven_nearest_put_down_to_the_array": 0.96, "with_the_array's_own_slowing": 0.92, "weight_kept_percent": 97, "on_the_dopant_percent": 5.1, "mostly_in_its_shell": "s", "on_the_replaced_atom_when_undoped_percent": 0.9}, "scattering_potential_for_electrons_eV_ang3": 100.0}, "TASK, a meta-GGA made for band gaps": {"k_mesh": "3×3×3, through Γ", "spin": "It was run without spin.", "outcome": "Each dopant gives 1 free electron to the host's conduction band, or 3.4×10²⁰ cm⁻³.", "gap_change_eV": -0.042, "conduction_edge": {"shift_eV": -0.069, "weight_kept_percent": 92, "on_the_dopant_percent": 2.6}, "valence_edge": {"shift_eV": -0.027, "weight_kept_percent": 99, "on_the_dopant_percent": 0.1}, "next_valleys": [{"band": "conduction", "at": "L", "from_the_edge_when_undoped_eV": 0.338, "change_eV": -0.003}], "free_electrons": {"with_the_dopant": {"fermi_level_above_the_conduction_edge_eV": 0.55, "fermi_level_above_the_valence_edge_eV": 2.051, "absorption_edge's_rise_eV": 0.539, "optical_mass_in_electron_masses": 0.19, "unscreened_plasma_energy_eV": 1.58}, "undoped_in_a_uniform_background": {"gap_change_eV": -0.006, "fermi_level_above_the_conduction_edge_eV": 0.538, "absorption_edge's_rise_eV": 0.563, "optical_mass_in_electron_masses": 0.187, "unscreened_plasma_energy_eV": 1.59}, "undoped_with_rigid_bands": {"fermi_level_above_the_conduction_edge_eV": 0.539, "absorption_edge's_rise_eV": 0.571, "optical_mass_in_electron_masses": 0.188, "unscreened_plasma_energy_eV": 1.59, "states_at_the_fermi_level_per_eV_cm3": 2.5e+21}}, "band_at_the_fermi_surface": {"slope_over_the_undoped_band's": 0.99, "at_each_pair_of_k_points": [0.99, 0.98, 0.98, 1.0], "with_only_the_seven_nearest_put_down_to_the_array": 0.98, "with_the_array's_own_slowing": 0.96, "weight_kept_percent": 96, "on_the_dopant_percent": 5.0, "mostly_in_its_shell": "s", "on_the_replaced_atom_when_undoped_percent": 1.0}, "scattering_potential_for_electrons_eV_ang3": 110.0}, "LAK, a meta-GGA made for gaps and bonding": {"k_mesh": "3×3×3, through Γ", "spin": "It was run without spin.", "outcome": "Each dopant gives 1 free electron to the host's conduction band, or 3.4×10²⁰ cm⁻³.", "gap_change_eV": -0.055, "conduction_edge": {"shift_eV": -0.082, "weight_kept_percent": 86, "on_the_dopant_percent": 3.5, "split_between": [{"shift_eV": -0.082, "weight_percent": 86}, {"shift_eV": 0.164, "weight_percent": 12}]}, "valence_edge": {"shift_eV": -0.027, "weight_kept_percent": 99, "on_the_dopant_percent": 0.1}, "next_valleys": [{"band": "conduction", "at": "L", "from_the_edge_when_undoped_eV": 0.271, "change_eV": 0.014}], "free_electrons": {"with_the_dopant": {"fermi_level_above_the_conduction_edge_eV": 0.507, "fermi_level_above_the_valence_edge_eV": 1.868, "absorption_edge's_rise_eV": 0.476, "optical_mass_in_electron_masses": 0.191, "unscreened_plasma_energy_eV": 1.58}, "undoped_in_a_uniform_background": {"gap_change_eV": -0.004, "fermi_level_above_the_conduction_edge_eV": 0.479, "absorption_edge's_rise_eV": 0.499, "optical_mass_in_electron_masses": 0.189, "unscreened_plasma_energy_eV": 1.58}, "undoped_with_rigid_bands": {"fermi_level_above_the_conduction_edge_eV": 0.479, "absorption_edge's_rise_eV": 0.503, "optical_mass_in_electron_masses": 0.189, "unscreened_plasma_energy_eV": 1.58, "states_at_the_fermi_level_per_eV_cm3": 2.5e+21}}, "band_at_the_fermi_surface": {"slope_over_the_undoped_band's": 0.99, "at_each_pair_of_k_points": [0.99, 0.99, 0.99, 1.0], "with_only_the_seven_nearest_put_down_to_the_array": 0.99, "with_the_array's_own_slowing": 0.99, "weight_kept_percent": 97, "on_the_dopant_percent": 5.8, "mostly_in_its_shell": "s", "on_the_replaced_atom_when_undoped_percent": 0.9}, "scattering_potential_for_electrons_eV_ang3": 120.0}, "no_result": {"HSE06": "It wasn't run in this cell."}, "agreement": "The methods agree on the number of free carriers. At the undoped lattice the gap narrows in r²SCAN, TASK and LAK. Against the rigid bands', the optical mass changes by no more than 8% in r²SCAN, TASK and LAK."}, "run_times": ["PBEsol relaxation of a doped cell in VASP, 6 runs (64 atoms): 162 to 454 s each on 8 vCPUs (AMD EPYC, Intel Xeon).", "r²SCAN relaxation of a doped cell in VASP, 4 runs (64 to 128 atoms): 529 to 5,952 s each on 32 vCPUs (AMD EPYC).", "r²SCAN bands of the doped cell in VASP (128 atoms): 4,731 s on 32 vCPUs (AMD EPYC).", "r²SCAN bands of the undoped cell in VASP (128 atoms): 3,334 s on 32 vCPUs (Intel Xeon).", "r²SCAN bands of the undoped cell with carriers in a uniform background in VASP (128 atoms): 3,228 s on 32 vCPUs (AMD EPYC).", "TASK bands of the doped cell in VASP (128 atoms): 3,338 s on 32 vCPUs (AMD EPYC).", "TASK bands of the undoped cell in VASP (128 atoms): 2,604 s on 32 vCPUs (AMD EPYC).", "TASK bands of the undoped cell with carriers in a uniform background in VASP (128 atoms): 4,359 s on 32 vCPUs (AMD EPYC).", "LAK bands of the doped cell in VASP (128 atoms): 3,276 s on 32 vCPUs (AMD EPYC).", "LAK bands of the undoped cell in VASP (128 atoms): 3,151 s on 32 vCPUs (AMD EPYC).", "LAK bands of the undoped cell with carriers in a uniform background in VASP (128 atoms): 3,075 s on 32 vCPUs (AMD EPYC).", "r²SCAN stress of the doped cell in VASP (128 atoms): 2,303 s on 32 vCPUs (Intel Xeon).", "r²SCAN stress of the undoped cell in VASP (128 atoms): 3,345 s on 32 vCPUs (AMD EPYC)."]}